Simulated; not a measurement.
{"material": "amorphous Ta₅₆Nb₃₀Ge₁₄ oxide", "nominal_atomic_percent": {"Ge": 4.08, "Nb": 8.75, "O": 70.85, "Ta": 16.33}, "how_its_cells_were_made": "The learned potential PET-MAD-S 1.6 cooled 6 melts of about 101 atoms (starting temperature 4100 to 4500 K) at 90 to 98 K/ps, with its pressure corrected to DFT's, to 45% of their starting temperature, and then to 300 K in a few ps. VASP, in r²SCAN+rVV10 without spin, then relaxed each glass's atoms and volume at 0 K. Springs kept the hot anions from pairing. So fast a quench leaves more disorder than a real glass has, and the composition may really crystallise or unmix.", "cell": "Number 5 of 6. One cell's values scatter about the glass's.", "atoms_in_the_cell": {"Ge": 4, "Nb": 9, "O": 73, "Ta": 17}, "structure": {"method": "A learned potential's quench, last relaxed in r²SCAN+rVV10 by our DFT code.", "cubic_cell_side_angstrom": 11.232, "positions_angstrom": {"Ge": [[8.86, 10.66, 10.11], [3.76, 4.38, 2.95], [2.42, 2.7, 0.88], [0.03, 3.34, 10.32]], "Nb": [[2.84, 9.71, 10.16], [2.45, 1.76, 9.02], [9.08, 6.36, 2.45], [4.27, 8.04, 7.73], [1.46, 9.63, 3.85], [2.43, 6.29, 5.07], [7.04, 1.79, 5.99], [5.78, 11.21, 8.81], [5.77, 8.63, 10.69]], "O": [[10.65, 8.76, 4.73], [9.07, 6.33, 8.88], [0.62, 2.76, 0.66], [8.09, 2.23, 7.83], [7.89, 9.49, 4.71], [8.74, 2.05, 1.87], [8.69, 8.08, 6.59], [8.2, 4.6, 2.96], [2.83, 4.28, 1.49], [7.19, 10.23, 9.91], [3.44, 4.87, 5.98], [7.52, 5.91, 6.6], [11.07, 11.22, 3.87], [8.93, 6.54, 4.59], [0.49, 6.02, 5.52], [5.47, 4.59, 2.28], [2.98, 2.89, 10.45], [5.67, 1.92, 2.29], [5.72, 10.77, 3.0], [6.89, 7.35, 9.95], [0.57, 5.01, 10.03], [3.98, 0.47, 8.16], [9.58, 3.74, 10.08], [5.59, 9.22, 8.51], [9.76, 10.15, 8.72], [11.07, 7.7, 10.84], [4.0, 3.0, 4.03], [4.7, 10.33, 10.58], [3.04, 1.13, 5.25], [6.46, 5.96, 4.36], [10.4, 10.7, 6.51], [6.83, 9.29, 0.98], [0.88, 3.15, 5.81], [2.14, 9.11, 0.49], [2.97, 10.58, 3.43], [5.21, 6.42, 8.16], [6.61, 0.26, 7.21], [10.77, 5.51, 3.06], [6.27, 1.56, 9.66], [9.48, 9.72, 0.2], [0.62, 2.3, 9.08], [7.18, 3.3, 0.25], [8.83, 8.17, 2.5], [8.83, 10.94, 2.85], [7.33, 2.83, 4.19], [2.89, 7.26, 6.57], [2.51, 9.35, 8.21], [9.57, 4.14, 5.36], [7.02, 4.39, 9.12], [2.12, 7.91, 4.05], [1.95, 4.48, 4.03], [6.23, 8.18, 3.49], [6.61, 3.6, 6.28], [7.24, 6.42, 1.63], [5.53, 1.13, 5.02], [5.76, 7.91, 6.3], [1.44, 0.35, 7.75], [2.56, 0.39, 10.31], [1.5, 9.97, 5.78], [0.08, 8.15, 7.4], [8.62, 0.97, 5.27], [11.01, 2.59, 3.26], [11.23, 0.18, 1.06], [4.19, 9.64, 6.33], [3.04, 1.51, 1.99], [0.74, 9.97, 9.88], [3.85, 6.08, 3.51], [3.94, 8.03, 9.8], [4.94, 7.55, 0.94], [9.56, 5.75, 0.68], [0.37, 9.08, 2.32], [8.95, 1.14, 10.34], [3.1, 2.73, 7.48]], "Ta": [[7.09, 6.05, 8.47], [2.73, 3.14, 5.68], [7.73, 4.59, 4.98], [0.13, 9.44, 0.51], [9.53, 10.61, 4.92], [10.29, 6.12, 10.28], [7.91, 2.64, 9.62], [11.18, 4.14, 4.32], [7.1, 3.14, 2.06], [2.97, 10.94, 6.57], [7.26, 9.72, 2.71], [5.63, 6.63, 2.42], [10.25, 1.07, 2.35], [0.26, 9.98, 7.96], [10.32, 7.43, 5.93], [4.41, 0.96, 3.41], [7.2, 7.62, 5.31]]}}, "density": {"method": "The volume that VASP's r²SCAN+rVV10 gave after the learned potential's quench.", "known_error": "It was 4% from the measured density (root mean square) in 45 oxide glasses and dense films.", "g_per_cm3": 6.29}, "thermal_conductivity": {"method": "Calculated by the harmonic theory of Allen and Feldman, in r²SCAN+rVV10 without spin, by our plane-wave PAW DFT code. That relaxed the cell's atoms again at its volume, to 0.003 eV/Å, and found its force constants by perturbation theory, at 500 eV and Γ. They were interpolated to 4×4×4 wavevectors, with the long-ranged forces of the Born charges. A mode's diffusivity sums its couplings to the others by the heat flux, and we gave that sum's delta function a Gaussian's standard deviation of 1.1 meV, which is four spacings of the lower half of the modes. The modes have Bose–Einstein statistics, and the structure is frozen at every temperature. Anharmonicity, the long free paths of sound waves, any electrons' heat and a film's interfaces are left out.", "known_error": "It usually reads low, and it failed its check on films. For about 55 bulk oxide glasses at room temperature, it gave a median 0.8 of the measured value, and 0.65 to 1.1 for eight in ten. About a quarter of those were measured as diffusivities, which we multiplied by our own heat capacities. For 19 oxide and nitride films the median was 0.8 too, but that range was 0.5 to 1.6, and it predicted the changes between one laboratory's films no better than assuming none. In–Zn and In–Ga–Zn oxides read 0.45 to 0.75, and no oxide of Hf or Zr could be checked. Other temperatures are nearly unchecked, and the cold values can be much lower still, as Si₃N₄'s was at 100 K.", "at_300_k_w_per_m_k": 0.687, "along_x_y_and_z_at_300_k_w_per_m_k": [0.679, 0.732, 0.651], "by_temperature_w_per_m_k": {"100 K": 0.342, "150 K": 0.47, "200 K": 0.565, "250 K": 0.635, "300 K": 0.687, "400 K": 0.756, "500 K": 0.797, "600 K": 0.823}}, "dielectric_response": {"method": "Perturbation theory in r²SCAN+rVV10 by our DFT code, on a shifted 2×2×2 mesh, with the ions' part from the harmonic modes at Γ. One soft mode can dominate that part in a cell.", "known_error": "These weren't themselves checked against measurements. In 356 oxide cells both constants were a median 2% above those of a method in VASP, whose static constant erred by about 25% against measured oxides. That one was 1.6 to 1.8 times too high for five of nine films with much La or Zr, and only 0.4 to 0.6 of the four highest measured constants, those of Nb₂O₅, SrTa₂O₆, LaLuO₃ and a bismuth borate.", "electronic_dielectric_constant": 4.4, "static_dielectric_constant": 19.6, "mean_born_charges_e": {"Ge": 3.84, "Nb": 6.41, "O": -2.46, "Ta": 6.27}}, "run_times": ["r²SCAN+rVV10 relaxation, perturbation theory with a field and Allen–Feldman sums in our DFT code (103 atoms): 619 s on 16 vCPUs (AMD EPYC)."]}